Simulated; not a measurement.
{"fragment": "SiH3CH3", "formula": "SiCH6", "covered_by": "F*, 24 in the cell, or 15.7 a nm²", "face": "TaSi₂(10-12)", "about": "Part of a network of reactions for the thermal atomic layer deposition of TaSi2 on itself. The slab was cut from the crystal at rev-vdW-DF2's lattice (a = 4.800, c = 6.586 Å), and is 7.6 Å thick, with its lowest 52% of atoms held and Si outermost. In rev-vdW-DF2 it had the lowest surface energy of 24 endings of 6 low-index faces that aren't polar, each in its smallest cell, at chemical potentials midway between those of the film's equilibria with its two neighbouring solids. In rev-vdW-DF2's tests of this slab with Cl, CO and an adatom, a finer k-mesh than the energies' moved an energy of adsorption by up to 0.009 eV (0.6%), a wider cell (where the site was the same) by 0.01 eV (0.7%), and more held layers by 0.06 eV (3.8%), where the percentages are of those energies' mean size.", "method": "Plane-wave PAW DFT in our DFT code. rev-vdW-DF2 made the structures and vibrations, from starts that learned potentials proposed, and r²SCAN+rVV10, optB88-vdW and RPBE are single points on those structures. optB88-vdW is close kin to rev-vdW-DF2, so their agreement shows little. RPBE has no dispersion, so it binds large fragments too weakly, to the slab and to each other. A star marks what is adsorbed. Energies are electronic, with no zero-point energy unless they say so. PET-MAD ran with D3 dispersion. The slab is Ta27Si60, with its lowest 45 atoms held, in a cell of 1.53 nm² by 27.5 Å, with a dipole correction. Its k-mesh is 2×2 shifted for structures and 3×3 shifted for energies, which are extrapolated from a Gaussian smearing of 0.2 eV. Each energy had a search for lower electronic states. rev-vdW-DF2's also tested for a magnet, and the other methods have spin only where it found one. In a bond or a structure the slab's atoms are marked (s) and the layer's (l), and z is from the slab's highest atom under the layer alone. Atoms count as bonded within 1.22 times the sum of their covalent radii plus 0.1 Å, and hollows of different stacking aren't told apart. Wavenumbers are with the slab held still, so by the reduced mass the stretch of a bond to one of its atoms is too low, by up to about half where that atom is much the lighter. The layer is held still too, so the stretch of a heavy atom's bond to one of its light atoms can be several times too low. The layer's copies are spectators, and whatever the equation names is added to them. Every structure has that same count, which stay whole on the slab but are arranged anew, and its energy is taken against the layer alone, as its own search arranged it, which needn't be the lowest way. What is added can squeeze the spectators into the rest of a small cell, which can cost more than on a wide face at this coverage. Only a metal atom that is added, bare or in a complex, may bond to spectators, and not if one of its ligands is their like. Any other bond to one counts as another species, and so as another step. Whether such a layer would form, or last at a process's temperature, isn't tested here.", "the_layer_alone_in_rev-vdW-DF2": {"copies_by_their_bonds": {"F to 1 Si": 12, "F to 1 Si and 1 Ta": 11, "F to 2 Si": 1}, "it_rebuilds_the_face": "It moves atoms of the slab by up to about 1.8 Å."}, "known_errors": ["Against 9 binding energies of H, O and small molecules on Ru, Rh and Ir, derived from measurements, the mean absolute error was 0.33 eV (29% of the mean size) in rev-vdW-DF2, 0.49 (43%) in r²SCAN+rVV10, 0.33 (29%) in optB88-vdW and 0.29 (25%) in RPBE. In rev-vdW-DF2, all of them were too strong. RPBE's error is mostly that of NH₃ and two alkanes, which it binds too weakly or not at all. In rev-vdW-DF2, 7 differences between them of over 0.2 eV (0.61 on average) were 25% off, and 100% had the right sign. So rev-vdW-DF2 missed our pass mark (0.2 eV and 25%, with differences under 50% off and 85% right in sign). Trends between faces are barely tested. No measured case had a halogen, a precursor or a large ligand, or was on Mo or a compound.", "That check is of clean faces. Among spectators only two values were checked, water's binding among O on Ru and CO's barrier to burning among O on Rh (with 0.44 of a layer, against the measured 0.5), and the mean absolute error was 0.18 eV (20% of the mean size) in rev-vdW-DF2, 0.33 (37%) in r²SCAN+rVV10, 0.18 (21%) in optB88-vdW and 0.27 (30%) in RPBE. These are too few for a pass.", "A lower arrangement may exist. A fragment that is no step's reactant has seldom had such a start.", "Of 161 random states and tops on covered faces, a search twice as long from another seed found one lower by over 0.1 eV for 29 (18%), by 1.12 eV at most, and only a higher one for 25. It found one for 1 of the 2 that had none.", "In 14 random cases with no spin in the narrower cells, VASP's r²SCAN+rVV10 gave the saddles' heights over their two ends within 0.008 eV of this program's on average (1.0% of their mean size), and 0.04 eV at worst."], "search": "The learned potential PET-MAD relaxed 112 starts, and then 96 changes to the lowest. The starts brought the free molecule down onto the layer or into a hole in it, or took its poses from the clean face, so a lower form may lie behind a barrier. Some were set aside, as one of the slab's atoms left its site (14 starts); it broke up (5 starts). Another learned potential relaxed the lowest again. DFT relaxed 7 of the proposed structures. The given state is from one that was taken from the path of a step.", "reaction": "SiH3CH3(g) → SiH3CH3*", "its_energy_eV": {"covered": {"rev-vdW-DF2": -0.31, "r²SCAN+rVV10": -0.48, "optB88-vdW": -0.37, "RPBE": 0.73, "range": "1.21 eV, 256% of their mean size (0.17 eV without RPBE)", "signs": "differ, but only by RPBE's"}}, "in_rev-vdW-DF2": {"bonded": "H to 1 Ta", "bonds_to_the_slab_Å": {"H8–Ta(s)": [2.04]}, "own_bonds_Å": {"C1–H2": 1.1, "C1–H3": 1.1, "C1–H4": 1.09, "C1–Si5": 1.86, "Si5–H6": 1.48, "Si5–H7": 1.48, "Si5–H8": 1.61}, "bader_charge_e": 0.19, "bader_charges_e": {"C1": -0.74, "H2": 0.04, "H3": 0.05, "H4": 0.05, "Si5": 2.62, "H6": -0.63, "H7": -0.61, "H8": -0.6}, "work_function_eV": {"the_layer_alone": 6.3, "with_it": 5.84}, "wavenumbers_cm-1": "89 92 104 130 173 206 407 545 605 696 763 844 861 880 921 1246 1398 1407 1653 2224 2248 2948 3034 3078", "to_the_nearest_spectators_Å": ["H6–F(l) 2.57", "H4–F(l) 2.60", "H3–F(l) 2.80"], "structure_Å": "C1 0.00 0.00 1.81; H2 0.33 0.12 2.86; H3 -1.09 0.11 1.79; H4 0.46 0.80 1.23; Si5 0.54 -1.71 1.32; H6 2.01 -1.91 1.45; H7 -0.23 -2.77 2.01; H8 0.25 -2.02 -0.23; Ta(s) 0.79 -2.54 -2.13; F(l) 4.09 -0.41 1.34; F(l) -0.37 1.89 -0.98; F(l) -3.52 0.44 0.44"}, "notes": ["On the clean face it relaxed to SiHCH3* + 2 H*."], "notes_on_the_results": {"doubts": ["SiH3CH3*, with the layer, moves an atom of the slab by about 1.78 Å, so it doesn't simply lie on the face as that was cut."]}, "run_times": ["a search for a fragment's layers with the learned potential PET-MAD (123 atoms): 4,101 s on 16 vCPUs (AMD EPYC).", "anneals by molecular dynamics, and relaxations with a learned potential, and not DFT (111 atoms): 147 s on one shared H100.", "relaxations with a learned potential, and not DFT, 2 runs (111 to 119 atoms): 1 to 2 s each on one shared H100.", "rev-vdW-DF2 relaxation of a slab in our DFT code, 12 runs (111 to 119 atoms): 88 to 977 s each on 16 vCPUs (AMD EPYC, Intel Xeon).", "rev-vdW-DF2 single point on a slab in our DFT code, with a search for lower electronic states, 6 runs (111 to 119 atoms): 43 to 805 s each on 16 vCPUs (AMD EPYC, Intel Xeon).", "a search for a fragment's poses with the learned potential PET-MAD (95 atoms): 370 s on 16 vCPUs (AMD EPYC).", "a search for a fragment's poses among spectators with the learned potential PET-MAD (119 atoms): 1,732 s on 16 vCPUs (Intel Xeon).", "r²SCAN+rVV10 single point on a slab in our DFT code, with a search for lower electronic states, 3 runs (111 to 119 atoms): 317 to 655 s each on 16 vCPUs (AMD EPYC, Intel Xeon).", "optB88-vdW single point on a slab in our DFT code, with a search for lower electronic states, 3 runs (111 to 119 atoms): 72 to 134 s each on 16 vCPUs (AMD EPYC, Intel Xeon).", "RPBE single point on a slab in our DFT code, with a search for lower electronic states, 3 runs (111 to 119 atoms): 57 to 146 s each on 16 vCPUs (AMD EPYC).", "rev-vdW-DF2 force constants of an adsorbate by finite differences in our DFT code, 2 runs (119 atoms): 647 to 2,004 s each on 16 vCPUs (AMD EPYC, Intel Xeon)."]}